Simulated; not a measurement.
{"material": "amorphous SiO₂/largely crystalline HfO₂ with an oxide layer of 50% Be and 50% La, at 3.6×10¹⁴ cations/cm²", "family": "thinner and thicker dipole layers between amorphous silica and largely crystalline hafnia", "design": {"dopant": "La", "codopant": "Be", "share": 50, "cations": 4}, "added_cations_1e14_per_cm2": {"Be": 1.81, "La": 1.81}, "method": "Learned potentials made this structure. NEP89 quenched the two films, and PET-MAD relaxed them, and then, with every mass set to 25 u, melted the middle of the stack at 5000 K, held it at 3200 K for 4.5 ps, cooled it to 1400 K in 9 ps and then to 100 K, and relaxed it. r²SCAN at 500 eV (PAW, Γ point, dipole correction) then relaxed it for up to 12 steps, towards 0.12 eV/Å. Atoms tagged 0 stayed where the potentials put them, and those tagged 2 moved as one body. The undoped stacks' and crystalline oxides' values were calculated beforehand in the DFT code, with the same PAW files. A threshold shift is the vacuum step of a blank, which is the same stack with a layer of HfO₂, less this stack's. The blank's layer has as many cations as this one. What HSE06 adds to the blank is taken from a blank with eight. No cell was tested for whether bonds still join the silica to the hafnia.", "check_against_measurements": "At this dose the method failed its check. With La, Al and Y, mean shifts from the blank were 0.165 V off, where predicting no shift gives 0.166, though the three came out in the measured order. From the stack with no layer, which wasn't the check's zero, they were 0.05 V off. The measured values were interpolated or scaled from other doses, and the other elements and quantities are unchecked at this one. No measured shift was compared for Be. Measured with La alone, in other stacks: −55 mV for each 10¹⁴/cm² (Suarez-Segovia et al., IEEE Electron Device Letters), and −0.35 V from a cap of unknown dose (Sato et al., VLSI Symposium 2008).", "limits": "There is no silicon channel, gate metal or fixed charge, and the layer was put at the interface by hand. The potentials have no explicit long-range electrostatics. PET-MAD's energies favour large dipoles more than r²SCAN's do, so it probably exaggerates differences between layers. The slab's free faces can set its gap. The melt's height is fixed by an assumed volume for each oxide, which the added thickness mostly repeats.", "note": "This is one small glass. Its step scatters from glass to glass by 0.6 to 1.2 V, depending on the layer, so only the mean of many is a prediction. A state's shares are as the DFT code divides it among the atoms, and another division would give other shares.", "zero_of_the_shifts": "The blank only adds HfO₂ to HfO₂, which should shift nothing, yet its vacuum step lies 0.21 ± 0.05 V from that of the stack with no layer, for an unknown cause. So the zero of these shifts is unsure by about that much, and those from the blank were mostly more negative than the measured ones.", "threshold_shift_of_all_cells_V": {"mean": -0.301, "standard_error": 0.077, "cells": 127, "mean_from_the_stack_with_no_layer": -0.089}, "r2SCAN": {"vacuum_step_hafnia_less_silica_eV": 0.023, "slab_gap_eV": 2.522, "highest_filled_state_shares": {"O": 0.95, "Si": 0.01, "Hf": 0.04, "La": 0.0, "Be": 0.01}, "lowest_empty_state_shares": {"O": 0.47, "Si": 0.52, "Hf": 0.0, "La": 0.0, "Be": 0.0}, "threshold_shift_V": -1.272, "largest_force_left_eV_per_angstrom": 0.099, "dopants": {"Be": {"effective_coordination_number": 3.48, "oxygen_bond_angstrom": 1.599, "share_of_its_oxygens_on_Si": 0.5, "share_of_its_oxygens_on_Hf": 0.5}, "La": {"effective_coordination_number": 4.94, "oxygen_bond_angstrom": 2.397, "share_of_its_oxygens_on_Si": 0.67, "share_of_its_oxygens_on_Hf": 0.5}}, "Si_O_Si_bridges": 42, "oxygens_on_one_Si": 11, "O_O_bonds": 0}, "structure_from_the_learned_potentials": {"cell_angstrom": [10.5, 10.5, 28.0], "elements": "O O O O O O O O O O Si O O Si O Si O Si Si Si O O Si O Si Si O O O O O O O O O Si Si Si Si O O O O Si Si Si Si O O O O O O Si O Si Si Si O Si Si O O O Si O O O O O O O Hf O O Hf O O O Hf Hf O Hf O Hf Hf Hf Hf O Hf O O Hf O O O Hf Hf Hf O O O O O O O O O O O O Hf Hf O Hf Hf O O O Hf O O Hf O O O O O Hf O O O O O O Hf O O Hf O O O O Hf O La Be O Be O O O La", "tags": "000000101001100110010111001110000001011111110011010100101011101010111111111211222211112211212122112222211112221211221211111121212122122122112222111111111", "positions_angstrom": [[5.554, 1.892, 6.441], [6.562, 4.452, 5.932], [10.26, 9.547, 7.878], [0.335, 1.472, 8.997], [4.855, 10.169, 7.805], [3.696, 0.195, 5.464], [7.395, 4.412, 13.278], [0.95, 10.071, 5.551], [0.839, 9.768, 13.174], [6.982, 8.707, 7.906], [5.445, 3.518, 6.735], [10.092, 6.636, 16.859], [4.524, 1.039, 11.619], [2.313, 3.588, 6.368], [0.058, 5.784, 8.144], [3.459, 6.706, 9.529], [1.356, 3.44, 14.898], [0.138, 5.9, 6.529], [1.889, 1.726, 8.6], [5.908, 9.998, 14.377], [4.656, 7.613, 8.71], [1.854, 7.173, 9.788], [10.185, 6.939, 15.208], [9.09, 5.388, 11.342], [2.177, 0.62, 5.925], [10.296, 10.442, 9.207], [4.555, 5.249, 13.343], [1.876, 1.351, 11.961], [8.998, 2.912, 10.565], [8.821, 9.131, 5.848], [3.919, 3.954, 6.277], [5.776, 3.847, 8.325], [0.394, 7.495, 6.179], [2.238, 0.575, 7.533], [6.264, 9.827, 5.665], [5.822, 0.106, 11.453], [7.304, 8.705, 6.293], [3.234, 1.93, 11.294], [1.309, 5.699, 9.197], [10.356, 5.601, 14.334], [8.785, 0.292, 9.704], [6.741, 4.842, 10.648], [2.015, 5.24, 12.863], [3.494, 5.013, 12.208], [7.601, 5.665, 6.375], [6.919, 4.729, 9.129], [8.624, 1.338, 10.955], [5.884, 9.69, 12.77], [7.612, 5.646, 7.997], [2.858, 5.475, 8.575], [9.173, 5.46, 5.928], [8.781, 7.773, 15.096], [2.057, 3.175, 7.916], [10.387, 9.056, 6.335], [0.685, 9.904, 10.454], [5.102, 0.3, 6.321], [7.615, 5.418, 12.039], [5.566, 8.991, 8.671], [0.773, 4.551, 10.227], [0.738, 0.187, 11.908], [10.027, 4.078, 11.182], [7.103, 7.134, 5.838], [3.913, 6.056, 10.944], [1.957, 2.213, 5.502], [0.888, 4.449, 13.75], [1.336, 4.87, 6.018], [5.778, 9.61, 10.153], [7.078, 6.838, 12.407], [3.494, 3.483, 11.604], [0.048, 3.601, 12.617], [3.011, 1.684, 9.715], [7.088, 1.158, 11.393], [4.853, 2.917, 16.945], [10.161, 3.976, 16.916], [8.403, 6.926, 18.863], [1.388, 7.248, 21.003], [6.607, 6.827, 16.842], [8.178, 4.4, 18.274], [8.387, 5.883, 22.479], [10.138, 4.584, 22.108], [4.89, 1.999, 21.006], [4.89, 5.88, 22.475], [10.148, 5.383, 18.419], [8.483, 1.722, 18.833], [1.522, 3.04, 16.906], [8.328, 8.197, 17.257], [6.636, 9.832, 22.105], [6.64, 4.587, 22.106], [1.41, 9.688, 18.662], [6.633, 0.294, 18.48], [6.636, 8.36, 20.713], [1.459, 4.428, 18.528], [1.387, 1.998, 21.007], [1.364, 6.932, 18.812], [1.386, 8.688, 22.528], [8.386, 0.63, 22.483], [4.819, 8.35, 17.149], [10.182, 0.273, 18.442], [10.136, 9.834, 22.106], [3.138, 3.109, 20.722], [10.138, 3.11, 20.72], [8.384, 8.689, 22.525], [4.891, 3.44, 22.532], [0.952, 7.933, 15.197], [5.23, 8.672, 15.059], [4.898, 6.98, 18.864], [5.051, 4.399, 18.384], [4.884, 0.63, 22.478], [10.138, 8.359, 20.716], [3.138, 8.361, 20.716], [3.151, 1.694, 16.81], [8.387, 7.248, 21.001], [3.198, 5.55, 18.338], [8.048, 2.404, 15.034], [4.887, 7.248, 21.001], [3.139, 4.584, 22.108], [1.361, 1.741, 18.786], [1.388, 5.879, 22.476], [5.414, 0.981, 14.83], [6.611, 5.645, 18.45], [4.828, 9.738, 18.657], [3.219, 4.19, 16.772], [1.523, 8.217, 17.168], [3.217, 6.944, 16.904], [8.388, 3.441, 22.533], [10.098, 9.282, 16.951], [10.135, 5.831, 20.52], [6.69, 1.642, 16.957], [8.388, 1.997, 21.008], [4.878, 1.763, 18.811], [1.387, 3.437, 22.536], [3.13, 0.582, 20.522], [6.134, 3.998, 15.701], [3.138, 5.833, 20.522], [10.133, 0.581, 20.523], [3.101, 0.403, 18.376], [4.887, 8.688, 22.529], [6.635, 0.582, 20.522], [8.574, 2.748, 17.019], [8.417, 9.688, 18.743], [1.384, 0.629, 22.48], [6.639, 5.832, 20.518], [6.64, 3.11, 20.719], [3.136, 9.835, 22.106], [7.501, 10.3, 14.778], [9.82, 10.242, 14.72], [6.922, 1.261, 15.328], [9.712, 0.885, 12.084], [7.138, 3.567, 14.552], [10.144, 1.408, 16.71], [6.669, 9.317, 17.085], [3.1, 9.458, 16.843], [6.052, 6.407, 14.421]]}, "structure_after_r2SCAN": {"cell_angstrom": [10.5, 10.5, 28.0], "elements": "O O O O O O O O O O Si O O Si O Si O Si Si Si O O Si O Si Si O O O O O O O O O Si Si Si Si O O O O Si Si Si Si O O O O O O Si O Si Si Si O Si Si O O O Si O O O O O O O Hf O O Hf O O O Hf Hf O Hf O Hf Hf Hf Hf O Hf O O Hf O O O Hf Hf Hf O O O O O O O O O O O O Hf Hf O Hf Hf O O O Hf O O Hf O O O O O Hf O O O O O O Hf O O Hf O O O O Hf O La Be O Be O O O La", "tags": "000000101001100110010111001110000001011111110011010100101011101010111111111211222211112211212122112222211112221211221211111121212122122122112222111111111", "positions_angstrom": [[5.554, 1.892, 6.441], [6.562, 4.452, 5.932], [10.26, 9.547, 7.878], [0.335, 1.472, 8.997], [4.855, 10.169, 7.805], [3.696, 0.195, 5.464], [7.694, 4.399, 13.243], [0.95, 10.071, 5.551], [1.05, 9.652, 13.069], [6.982, 8.707, 7.906], [5.445, 3.518, 6.735], [10.554, 6.658, 16.818], [4.571, 0.94, 11.594], [2.313, 3.588, 6.368], [0.058, 5.784, 8.144], [3.49, 6.666, 9.489], [1.786, 3.477, 14.838], [0.138, 5.9, 6.529], [1.889, 1.726, 8.6], [6.297, 10.022, 14.349], [4.656, 7.613, 8.71], [1.904, 7.106, 9.855], [10.7, 6.987, 15.18], [9.291, 5.39, 11.321], [2.177, 0.62, 5.925], [10.296, 10.442, 9.207], [4.848, 5.136, 13.181], [1.933, 1.318, 11.896], [9.157, 2.869, 10.675], [8.821, 9.131, 5.848], [3.919, 3.954, 6.277], [5.776, 3.847, 8.325], [0.394, 7.495, 6.179], [2.238, 0.575, 7.533], [6.264, 9.827, 5.665], [5.926, 0.097, 11.445], [7.304, 8.705, 6.293], [3.312, 1.866, 11.248], [1.334, 5.682, 9.182], [10.718, 5.628, 14.323], [8.809, 0.29, 9.737], [6.92, 4.83, 10.652], [2.276, 5.254, 12.772], [3.722, 4.936, 12.106], [7.601, 5.665, 6.375], [6.919, 4.729, 9.129], [8.714, 1.318, 11.017], [6.104, 9.705, 12.757], [7.612, 5.646, 7.997], [2.851, 5.516, 8.468], [9.173, 5.46, 5.928], [9.354, 7.908, 15.067], [2.057, 3.175, 7.916], [10.387, 9.056, 6.335], [0.75, 9.867, 10.379], [5.102, 0.3, 6.321], [7.827, 5.429, 12.026], [5.566, 8.991, 8.671], [0.887, 4.474, 10.176], [0.847, 0.105, 11.845], [10.193, 4.049, 11.219], [7.103, 7.134, 5.838], [4.078, 5.937, 10.8], [1.957, 2.213, 5.502], [1.207, 4.459, 13.718], [1.336, 4.87, 6.018], [5.843, 9.601, 10.143], [7.278, 6.832, 12.448], [3.634, 3.404, 11.532], [0.288, 3.617, 12.639], [3.055, 1.651, 9.669], [7.154, 1.197, 11.391], [5.356, 2.93, 16.924], [10.691, 3.996, 16.905], [8.94, 6.952, 18.823], [1.943, 7.292, 20.955], [7.146, 6.861, 16.788], [8.693, 4.424, 18.207], [8.943, 5.926, 22.431], [10.693, 4.627, 22.06], [5.445, 2.042, 20.958], [5.445, 5.923, 22.427], [10.673, 5.413, 18.378], [9.019, 1.758, 18.777], [2.052, 3.089, 16.862], [8.88, 8.218, 17.221], [7.191, 9.875, 22.057], [7.196, 4.63, 22.058], [1.965, 9.723, 18.634], [7.196, 0.333, 18.437], [7.192, 8.403, 20.665], [2.002, 4.474, 18.474], [1.942, 2.041, 20.959], [1.918, 6.966, 18.741], [1.942, 8.732, 22.48], [8.941, 0.674, 22.434], [5.395, 8.394, 17.157], [10.738, 0.303, 18.395], [10.691, 9.877, 22.058], [3.694, 3.152, 20.674], [10.693, 3.153, 20.672], [8.94, 8.732, 22.477], [5.446, 3.483, 22.484], [1.552, 7.854, 15.182], [5.701, 8.676, 15.061], [5.458, 7.024, 18.83], [5.581, 4.446, 18.33], [5.44, 0.673, 22.43], [10.693, 8.402, 20.668], [3.693, 8.404, 20.668], [3.664, 1.722, 16.763], [8.942, 7.291, 20.953], [3.742, 5.584, 18.295], [8.509, 2.432, 14.98], [5.442, 7.291, 20.953], [3.694, 4.627, 22.06], [1.895, 1.783, 18.723], [1.944, 5.922, 22.428], [5.84, 1.01, 14.836], [7.149, 5.68, 18.407], [5.394, 9.79, 18.64], [3.744, 4.227, 16.711], [2.094, 8.252, 17.125], [3.812, 6.968, 16.851], [8.944, 3.484, 22.484], [10.677, 9.305, 16.92], [10.69, 5.874, 20.472], [7.21, 1.669, 16.906], [8.943, 2.04, 20.96], [5.412, 1.812, 18.762], [1.942, 3.48, 22.488], [3.685, 0.625, 20.473], [6.581, 4.036, 15.658], [3.693, 5.876, 20.474], [10.689, 0.624, 20.475], [3.644, 0.435, 18.341], [5.442, 8.731, 22.481], [7.19, 0.625, 20.474], [9.097, 2.775, 16.969], [8.975, 9.714, 18.692], [1.94, 0.672, 22.432], [7.195, 5.875, 20.47], [7.196, 3.154, 20.671], [3.691, 9.878, 22.058], [7.9, 10.337, 14.654], [10.198, 10.292, 14.712], [7.374, 1.282, 15.278], [9.821, 0.78, 12.094], [7.572, 3.58, 14.528], [10.641, 1.429, 16.649], [7.233, 9.373, 17.031], [3.668, 9.491, 16.833], [6.22, 6.308, 14.438]]}, "run_times": ["melt and quench of 2 cells with the learned potential PET-MAD, 64 runs (153 atoms): 1,815 to 4,744 s each on 4 vCPUs (AMD EPYC, Intel Xeon).", "r²SCAN relaxation, 127 runs (153 atoms): 96 to 649 s each on 16 vCPUs (AMD EPYC, Intel Xeon).", "HSE06 single point, 4 runs (153 atoms): 370 to 755 s each on 16 vCPUs (AMD EPYC, Intel Xeon)."]}